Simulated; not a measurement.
{"fragment": "Rh(cyclo[C(CHCH3)CHCHCHCH])(cod)", "formula": "RhC15H20", "abbreviations": {"cod": "1,5-cyclooctadiene, C8H12"}, "face": "Rh(111)", "about": "Part of a network of reactions for the thermal atomic layer deposition of Rh on itself. The slab was cut from the crystal at rev-vdW-DF2's lattice (a = 3.811 Å), and is 6.6 Å thick, with its lowest 50% of atoms held. In rev-vdW-DF2's tests of this slab with Cl, CO and an adatom, a finer k-mesh than the energies' moved an energy of adsorption by up to 0.01 eV (0.6%), a wider cell (where the site was the same) by 0.04 eV (2.1%), and more held layers by 0.06 eV (3.0%), where the percentages are of those energies' mean size. The clean slab has no moment in rev-vdW-DF2, but r²SCAN+rVV10 has a magnetic state that is 3 meV an atom lower, which isn't used.", "method": "Plane-wave PAW DFT. rev-vdW-DF2 made the structures and vibrations, from starts that learned potentials proposed, and r²SCAN+rVV10, optB88-vdW and RPBE are single points on those structures. optB88-vdW is close kin to rev-vdW-DF2, so their agreement shows little, and RPBE has no dispersion, so it binds large fragments too weakly. A star marks what is adsorbed. Each fragment is alone in its cell on a clean face, where a film that grows is crowded and rough. Energies are electronic, with no zero-point energy unless they say so. The slab is Rh100, with its lowest 50 atoms held, in a cell of 1.57 nm² by 25 Å, with a dipole correction. Its k-mesh is 2×2 shifted for structures and 3×3 for energies, which are extrapolated from a Gaussian smearing of 0.2 eV. Each energy had a search for lower electronic states. rev-vdW-DF2's also tested for a magnet, and the other methods have spin only where it found one. Free molecules and solids were relaxed in rev-vdW-DF2 too, in cells and meshes of their own, and each method has one cutoff for them and the slab. Atoms count as bonded within 1.22 times the sum of their covalent radii plus 0.1 Å, and hollows of different stacking aren't told apart. Wavenumbers are with the slab held still, so by the reduced mass the stretch of a bond to one of its atoms is too low, by up to about half where that atom is much the lighter.", "search": "The learned potential PET-MAD relaxed 112 starts, which were made by docking it at random sites. It then tried 96 changes to the lowest. Another learned potential relaxed 144 more starts. DFT relaxed 5 of the proposed structures.", "known_errors": ["Against 9 binding energies of H, O and small molecules on Ru, Rh and Ir, derived from measurements, the mean absolute error was 0.33 eV (29% of the mean size) in rev-vdW-DF2, 0.49 (43%) in r²SCAN+rVV10, 0.33 (29%) in optB88-vdW and 0.29 (25%) in RPBE. In rev-vdW-DF2, all of them were too strong. RPBE's error is mostly that of NH₃ and two alkanes, which it binds too weakly or not at all. In rev-vdW-DF2, 7 differences between them of over 0.2 eV (0.61 on average) were 25% off, and 100% had the right sign. So rev-vdW-DF2 missed our pass mark (0.2 eV and 25%, with differences under 50% off and 85% right in sign). Trends between faces are barely tested. No measured case had a halogen, a precursor or a large ligand, or was on Mo or a compound.", "In all 26 whole reactions that were checked against tabulated enthalpies (of metal halides, carbonyls and RuO₄), all four methods put the way from the gaseous precursor to the film too far uphill, by a mean 1.6 to 1.9 eV a molecule (47% to 57% of the mean size). Their spread doesn't show this error, and how it's shared among the steps is unknown.", "A random 75 early fragments were searched again, about three times as hard and from another seed. In rev-vdW-DF2 that found a state over 0.1 eV lower (3% of a mean formation energy) in 6 of them, by at most 0.8 eV. The larger ones among them had had about 50 to 65 starts on PET-MAD, where later ones have 112."], "first_starts_that_became_something_else_on_PET-MAD": {"Rh(cyclo[CCH2CH2CHCHCH2CH2CH])(cyclo[C(CHCH3)CHCHCHCH])* + H*": 9, "Rh(cyclo[C(CHCH3)CCHCHCH])(cod)* + H*": 3, "Rh(cod)* + cyclo[C(CHCH3)CHCHCHCH]*": 2, "Rh(cyclo[C(CHCH3)CHCCHCH])(cod)* + H*": 1}, "formation_energy_eV": {"reaction": "Rh(solid) + 15 CH4(g) → Rh(cyclo[C(CHCH3)CHCHCHCH])(cod)* + 20 H2(g)", "rev-vdW-DF2": 12.08, "r²SCAN+rVV10": 13.43, "optB88-vdW": 12.04, "RPBE": 17.54, "range": "5.50 eV, 40% of their mean size (1.39 eV without RPBE)", "signs": "agree"}, "in_rev-vdW-DF2": {"bonded": "Rh to 3 Rh; C to 1 Rh (×5)", "bonds_to_the_slab_Å": {"Rh1–Rh(s)": [2.53, 2.61, 2.83], "C6–Rh(s)": [2.13], "C8–Rh(s)": [2.39], "C9–Rh(s)": [2.15], "C13–Rh(s)": [2.18], "C15–Rh(s)": [2.08]}, "own_bonds_Å": {"C2–C6": 1.51, "C6–C8": 1.45, "C8–C9": 1.46, "Rh1–C11": 2.17, "C9–C11": 1.5, "C11–C13": 1.49, "C8–C15": 1.48, "C13–C15": 1.49, "Rh1–C17": 2.2, "Rh1–C19": 2.18, "C17–C19": 1.41, "C19–C21": 1.51, "C21–C24": 1.55, "Rh1–C27": 2.24, "C24–C27": 1.52, "Rh1–C29": 2.23, "C27–C29": 1.4, "C29–C31": 1.51, "C17–C34": 1.52, "C31–C34": 1.54}, "bader_charge_e": 0.01, "bader_charges_e": {"Rh1": 0.32, "C2": 0.02, "C6": -0.06, "C8": -0.07, "C9": -0.09, "C11": -0.07, "C13": -0.09, "C15": -0.09, "C17": -0.11, "C19": -0.07, "C21": 0.05, "C24": 0.05, "C27": -0.08, "C29": -0.08, "C31": 0.04, "C34": 0.05}, "work_function_eV": {"clean": 5.42, "with_it": 4.14}, "d_band_centre_of_the_bonded_atoms_when_clean_eV": -1.77, "largest_move_of_a_slab_atom_Å": 0.28, "wavenumbers_cm-1": "45 54 62 83 97 101 124 145 164 192 198 202 241 248 255 266 284 302 319 343 364 387 398 442 453 477 478 526 565 593 629 664 670 737 761 770 786 800 817 828 834 838 844 848 865 880 908 937 940 950 957 960 966 981 996 1010 1028 1040 1048 1071 1134 1138 1155 1161 1182 1188 1208 1213 1221 1235 1273 1278 1280 1303 1312 1314 1333 1347 1353 1382 1386 1406 1421 1424 1429 1446 1458 1475 2782 2808 2866 2898 2900 2916 2927 2951 2955 2956 2960 2962 2980 2983 2987 2991 3014 3035 3048 3059", "poses_and_their_eV_above_it_on_the_structures_mesh": [["Rh to 3 Rh; C to 1 Rh (×5)", 0.0], ["Rh to 3 Rh; C to 1 Rh (×5)", 0.32]], "structure_Å": "Rh1 0.00 0.00 2.13; C2 -0.67 -6.22 2.92; H3 -0.65 -5.99 4.00; H4 0.33 -5.97 2.51; H5 -0.80 -7.31 2.80; C6 -1.77 -5.46 2.22; H7 -2.78 -5.78 2.52; C8 -1.67 -4.02 2.12; C9 -0.48 -3.19 2.29; H10 0.44 -3.61 2.69; C11 -0.95 -1.85 2.76; H12 -0.84 -1.73 3.85; C13 -2.35 -1.74 2.27; H14 -3.03 -1.03 2.75; C15 -2.85 -3.13 2.06; H16 -3.78 -3.44 2.55; C17 1.92 0.72 2.93; H18 2.70 0.62 2.15; C19 1.57 -0.50 3.57; H20 2.06 -1.40 3.20; C21 1.04 -0.56 4.98; H22 1.87 -0.38 5.69; H23 0.70 -1.59 5.18; C24 -0.11 0.44 5.25; H25 -0.77 0.02 6.03; H26 0.29 1.37 5.67; C27 -0.94 0.76 4.02; H28 -1.96 0.37 4.01; C29 -0.68 1.85 3.17; H30 -1.53 2.24 2.59; C31 0.48 2.79 3.32; H32 0.27 3.53 4.12; H33 0.56 3.38 2.38; C34 1.83 2.09 3.57; H35 2.64 2.72 3.15; H36 2.03 2.00 4.65; Rh(s) -1.90 -0.98 0.28; Rh(s) 0.86 -1.05 0.00; Rh(s) -0.56 1.36 -0.02; Rh(s) -1.87 -5.72 0.11; Rh(s) -0.49 -3.35 0.14; Rh(s) -3.25 -3.32 0.03"}, "doubts": ["Some of these results are doubtful; see the notes after them."], "notes_on_the_results": {"doubts": ["It has a ring that lies on the slab, and holds its Rh by only one carbon, so it's well on the way to splitting.", "In DFT 2 of its 5 starts didn't stay whole, and the lowest of those became Rh(cod)* + cyclo[C(CHCH3)CHCHCHCH]*, so this minimum may be a high and short-lived one, whose energy is no guide to how strongly the face binds it."]}, "run_times": ["a search for a fragment's poses with the learned potential PET-MAD (136 atoms): 1,313 s on 16 vCPUs (Intel Xeon).", "relaxations with a learned potential, and not DFT (136 atoms): 38 s on one shared H100.", "rev-vdW-DF2 relaxation of a slab, 6 runs (100 to 136 atoms): 59 to 4,228 s each on 16 vCPUs (AMD EPYC, Intel Xeon).", "rev-vdW-DF2 single point on a slab, with a search for lower electronic states, 3 runs (100 to 136 atoms): 37 to 895 s each on 16 vCPUs (AMD EPYC).", "r²SCAN+rVV10 single point on a slab, with a search for lower electronic states, 2 runs (100 to 136 atoms): 352 to 369 s each on 16 vCPUs (AMD EPYC).", "optB88-vdW single point on a slab, with a search for lower electronic states, 2 runs (100 to 136 atoms): 75 to 317 s each on 16 vCPUs (AMD EPYC, Intel Xeon).", "RPBE single point on a slab, with a search for lower electronic states, 2 runs (100 to 136 atoms): 57 to 87 s each on 16 vCPUs (AMD EPYC).", "rev-vdW-DF2 force constants of an adsorbate by finite differences in the DFT code, 6 runs (136 atoms): 1,182 to 5,458 s each on 16 vCPUs (AMD EPYC, Intel Xeon)."]}